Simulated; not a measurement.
{"formula": "Zn3GaCr8S16", "space_group": "R3m", "property": "lattice thermal conductivity", "of": {"temperature_K": 600}, "method": {"name": "the phonons' Boltzmann equation with three-phonon, four-phonon and isotope scattering but none by electrons or spins, and wave-like tunnelling between branches, on forces from r²SCAN", "program": "The DFT code, phono3py 4.13 and FourPhonon 1.3, with our own scripts for the force constants", "known_error": "In our test on six metals, against the lattice's part in published calculations that have the electrons' scattering, three came within 15% and three were about 2 to 4 times too high, and four carbides and nitrides that we checked for their high values were 4 to 9 times too high."}, "notes": ["The crystal is taken as perfectly ordered, and any mixing of its elements on one kind of site, as in a solid solution, would usually lower the conductivity, and greatly if their masses differ widely.", "The conductivity is a mean over directions, for the perfect lattice as it is at 0 K, whether or not that survives to this temperature.", "The force constants were fitted to the forces in 50 randomly displaced supercells, without the long-range forces of Born charges, which need a gap.", "The forces are those of the ferromagnetic state that was calculated, at 0 K. Heat that the spins carry is left out, and so is their scattering of phonons. That scattering would lower the lattice's part, above all where the spins are disordered.", "In r²SCAN the crystal has no gap, or one of under 0.1 eV. Heat that electrons carry, which is most of a good metal's, is left out, and so is their scattering of phonons. In our test, InAs, InSb and black phosphorus, whose calculated gaps are under 0.1 eV, came within 13% of their measured conductivities. Cu, TiC and θ-TaN came within 15% of the lattice's part in published calculations that have that scattering, but W was 4 times as high. Al was about 2 to 3.5 times as high as published even without it. TiN, HfN, TaC and NbC, which were checked for their high values, were 4 to 9 times as high as published lattice parts.", "The strongest bonds set the cubic forces' share, which says little of a loosely held atom.", "The carriers' medians are weighted by the heat that each mode carries, and that of the free path needn't be the product of the other two. These medians follow whichever modes still carry the heat, so more scattering can raise them.", "Branches are counted from the lowest at each wavevector.", "The phonons' mesh has 225 wavevectors, and a listed mode's share of the heat is that of all its equivalent wavevectors together. The modes nearest Γ also stand for the longer waves that the mesh misses, so their shares, and those of the lowest frequencies, depend on the mesh.", "Tunnelling between branches is in the conductivity, and is left out of the shares of the heat and of the medians.", "But for a few atoms, the crystal's cell is nearly 2 copies of a smaller one.", "The smaller cell's bands and phonon branches are folded into this one's zone, so a gap may be direct, or a state or mode lie at Γ, only by that folding.", "An element's sites are numbered in the order in which the structure lists them.", "The heat capacity and the diffusivity too are the vibrations' alone.", "The supercells' electrons are smeared by 0.2 eV, which weakens any anomaly that comes from the Fermi surface.", "Wavevectors q are in the reciprocal axes of the conventional cell.", "The remaining notes are on the crystal's structure and ground state.", "Without a U, r²SCAN can turn an insulating sulfide or selenide with moments into a metal, as r²SCAN did GaV₄S₈ in our tests, though most such metals had no gap in HSE06 either.", "r²SCAN can give a metal moments that are too large, or that the real one lacks, and can choose the wrong order."], "structure": {"cell": {"a": 7.074, "c": 34.644}, "sites": [["Zn", "3a", 0, 0, 0], ["Zn", "3a", 0, 0, 0.125], ["Zn", "3a", 0, 0, 0.4999], ["Ga", "3a", 0, 0, 0.6248], ["Cr", "3a", 0, 0, 0.3135], ["Cr", "3a", 0, 0, 0.8121], ["Cr", "9b", 0.1654, 0.8346, 0.8954], ["Cr", "9b", 0.1659, 0.8341, 0.3959], ["S", "3a", 0, 0, 0.1924], ["S", "3a", 0, 0, 0.4327], ["S", "3a", 0, 0, 0.6917], ["S", "3a", 0, 0, 0.9327], ["S", "9b", 0.154, 0.846, 0.769], ["S", "9b", 0.1544, 0.8456, 0.2695], ["S", "9b", 0.1791, 0.8209, 0.0225], ["S", "9b", 0.1793, 0.8207, 0.5222]], "relaxed_in": "r²SCAN", "starting_structure": "a guess, made by putting other elements into another crystal's structure, and relaxing or resizing it with learned potentials"}, "values": {"conductivity_W_per_m_K": 8.2, "conductivity_by_axis_W_per_m_K": {"a": 8.0, "b": 8.0, "c": 8.6}, "isotopically_pure_conductivity_W_per_m_K": 8.2, "conductivity_in_100_nm_grains_W_per_m_K": 4.7, "conductivity_by_axis_within_one_100_nm_grain_W_per_m_K": {"a": 4.6, "b": 4.6, "c": 4.8}, "frequency_below_which_heat_is_carried_in_100_nm_grains_cm-1": {"50%": 74, "90%": 168}, "percent_of_heat_by_the_lowest_three_branches_in_100_nm_grains": 58, "lattice_thermal_diffusivity_mm2_per_s": 3.6, "isochoric_heat_capacity_MJ_per_m3_K": 2.24, "heat_carriers": {"median_free_path_nm": 82, "median_speed_km_per_s": 3.3, "median_lifetime_ps": 18, "percent_of_heat_capacity_that_carries_half_the_heat": 0.62}, "frequency_below_which_heat_is_carried_cm-1": {"50%": 68, "90%": 142}, "percent_of_heat_by_frequency_cm-1": {"0 to 40": 22, "40 to 60": 20, "60 to 80": 31, "80 to 100": 12, "100 to 120": 4, "120 to 140": 1, "140 to 160": 3, "160 to 180": 3, "over 180": 4}, "percent_of_heat_by_branch": {"1": 21, "2": 28, "3": 23, "4": 7, "5": 6, "6": 1, "7 to 84": 13}, "modes_that_carry_the_most_heat": [{"branch": 3, "at": "q = (1/5, 0, 0)", "equivalent_wavevectors": 6, "frequency_cm-1": 68, "speed_km_per_s": 6.0, "lifetime_ps": 21, "percent_of_heat": 4.8}, {"branch": 3, "at": "q = (0, 1/5, 1/3)", "equivalent_wavevectors": 6, "frequency_cm-1": 72, "speed_km_per_s": 6.1, "lifetime_ps": 19, "percent_of_heat": 4.0}, {"branch": 2, "at": "q = (1/5, 0, 1/3)", "equivalent_wavevectors": 6, "frequency_cm-1": 40, "speed_km_per_s": 3.4, "lifetime_ps": 56, "percent_of_heat": 3.8}, {"branch": 3, "at": "q = (0, 0, 1/3)", "equivalent_wavevectors": 2, "frequency_cm-1": 21, "speed_km_per_s": 6.4, "lifetime_ps": 190, "percent_of_heat": 3.5}, {"branch": 2, "at": "q = (1/5, 0, 0)", "equivalent_wavevectors": 6, "frequency_cm-1": 37, "speed_km_per_s": 3.3, "lifetime_ps": 45, "percent_of_heat": 3.1}, {"branch": 3, "at": "q = (1/5, 0, 1/3)", "equivalent_wavevectors": 6, "frequency_cm-1": 68, "speed_km_per_s": 5.8, "lifetime_ps": 16, "percent_of_heat": 3.0}, {"branch": 1, "at": "q = (1/5, 0, 1/3)", "equivalent_wavevectors": 6, "frequency_cm-1": 39, "speed_km_per_s": 3.5, "lifetime_ps": 37, "percent_of_heat": 2.7}, {"branch": 2, "at": "q = (1/5, 0, 2/3)", "equivalent_wavevectors": 6, "frequency_cm-1": 45, "speed_km_per_s": 3.4, "lifetime_ps": 46, "percent_of_heat": 2.5}], "heat_capacity_weighted_anharmonic_linewidth_percent_of_frequency": 1.5, "cubic_forces_at_classical_thermal_displacements_percent_of_harmonic": 24, "four_phonon_percent_of_heat_carrying_phonons_scattering": 8, "tunnelling_percent_of_conductivity": 6}, "ground_state": {"method": "r²SCAN", "program": "dft", "energy_above_hull_meV_per_atom": 8, "magnetic_order": "ferromagnetic"}, "notes_on_the_results": {"notes": ["The conductivity would be 8% higher without four-phonon scattering, and 1% lower in the relaxation-time approximation.", "Our own correction for the longest sound waves, which phono3py's mesh samples poorly, gives 6% of the conductivity.", "The grains' walls are taken to scatter every phonon. The conductivity in grains includes 0.44 W/(m K) of tunnelling, which was calculated again with the walls' scattering added to the modes' widths. The values by axis within one grain include tunnelling.", "Tunnelling isn't calculated again for the mean values without four-phonon scattering and with one isotope of each element, but is held at 0.47 W/(m K).", "By the fitted force constants, the lowest optical mode at Γ is 78 cm⁻¹, moving the atoms mostly perpendicular to c, with 43% of its kinetic energy on S, 38% on Cr (19% on Cr3 and 18% on Cr4) and 16% on Zn; and the lowest mode of the waves that double the cell, at q = (0, 0, 3/2), is 45 cm⁻¹, moving the atoms mostly perpendicular to c, with 42% of its kinetic energy on S (15% on S7 and 10% on S5), 34% on Cr (23% on Cr4) and 17% on Zn (12% on Zn1). A mode can be low because its atoms are heavy, so these shares needn't show which atom is held most loosely.", "A separate calculation of its harmonic spectrum, by frozen waves, found no imaginary mode at its own wavevectors.", "The remaining notes are on the crystal's structure and ground state.", "The ground state's Fermi level lies about 1.0 eV above a gap of about 0.6 eV, with 1 electron between them for every 28 atoms."]}, "run_times": {"this_property": ["Drawing of randomly displaced supercells: 3 s on 4 vCPUs (AMD EPYC).", "r²SCAN single point, 54 runs (spin-polarised): from 35 s (84 atoms, 2×2×2 k-mesh) to 7.4 min (140 atoms, 18 k-points) on 16 vCPUs, summing to 3.0 h.", "phono3py and FourPhonon, phonon Boltzmann transport with three-phonon scattering and randomly sampled four-phonon processes, after a fit of force constants to given forces (28 atoms, 225 three-phonon q-points): 9.0 min on 16 vCPUs (AMD EPYC).", "Together these used 50 vCPU-hours."]}}